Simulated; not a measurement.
{"material": "amorphous SiO₂/largely crystalline HfO₂ with an oxide layer of 75% Nb and 25% Ac", "family": "dipole layers between amorphous silica and largely crystalline hafnia", "design": {"dopant": "Ac", "codopant": "Nb", "share": 75}, "added_cations_1e14_per_cm2": {"Ac": 1.81, "Nb": 5.44}, "method": "Learned potentials made this structure. NEP89 quenched the two films, and PET-MAD relaxed them, and then, with every mass set to 25 u, melted the middle of the stack at 5000 K, held it at 3200 K for 4.5 ps, cooled it to 1400 K in 9 ps and then to 100 K, and relaxed it. r²SCAN at 500 eV (PAW, Γ point, dipole correction) then relaxed it for up to 12 steps, towards 0.12 eV/Å. Atoms tagged 0 stayed where the potentials put them, and those tagged 2 moved as one body. The undoped stacks' and crystalline oxides' values were calculated beforehand in the DFT code, with the same PAW files. A threshold shift is the vacuum step of a blank, which is the same stack with a layer of HfO₂, less this stack's.", "check_against_measurements": "This method missed its check: for six elements, differences between mean shifts were 0.32 V off, where 0.25 was allowed and predicting no change gives 0.44. That supports a large change's direction, and not its size. The other quantities are unchecked. No measured shift was compared for Ac. No measured shift was compared for Nb.", "limits": "There is no silicon channel, gate metal or fixed charge, and the layer was put at the interface by hand. The potentials have no explicit long-range electrostatics. PET-MAD's energies favour large dipoles more than r²SCAN's do, so it probably exaggerates differences between layers. The slab's free faces can set its gap. The melt's height is fixed by an assumed volume for each oxide, which the added thickness mostly repeats.", "note": "This is one small glass. Its step scatters from glass to glass by 0.6 to 1.2 V, depending on the layer, so only the mean of many is a prediction. A state's shares are as the DFT code divides it among the atoms, and another division would give other shares.", "zero_of_the_shifts": "The blank only adds HfO₂ to HfO₂, which should shift nothing, yet its vacuum step lies 0.26 ± 0.05 V from that of the stack with no layer, for an unknown cause. So the zero of these shifts is unsure by about that much, and those from the blank were mostly more negative than the measured ones. This layer's mean shift is negative from the blank and positive from the stack with no layer, so the calculation doesn't show which way it moves a threshold.", "threshold_shift_of_all_cells_V": {"mean": -0.181, "standard_error": 0.074, "cells": 128, "mean_from_the_stack_with_no_layer": 0.084}, "r2SCAN": {"vacuum_step_hafnia_less_silica_eV": -1.028, "slab_gap_eV": 3.262, "highest_filled_state_shares": {"Si": 0.0, "O": 0.95, "Hf": 0.04, "Nb": 0.0, "Ac": 0.01}, "lowest_empty_state_shares": {"Si": 0.0, "O": 0.31, "Hf": 0.02, "Nb": 0.67, "Ac": 0.0}, "threshold_shift_V": -0.512, "largest_force_left_eV_per_angstrom": 0.091, "dopants": {"Ac": {"effective_coordination_number": 6.72, "oxygen_bond_angstrom": 2.607, "share_of_its_oxygens_on_Si": 0.25, "share_of_its_oxygens_on_Hf": 0.38}, "Nb": {"effective_coordination_number": 4.81, "oxygen_bond_angstrom": 1.934, "share_of_its_oxygens_on_Si": 0.14, "share_of_its_oxygens_on_Hf": 0.5}}, "Si_O_Si_bridges": 46, "oxygens_on_one_Si": 4, "O_O_bonds": 0}, "structure_from_the_learned_potentials": {"cell_angstrom": [10.5, 10.5, 30.0], "elements": "Si O Si O O O O Si Si Si O Si Si O O O O O Si O O O Si Si O O Si O O Si Si O Si O O O O O Si O O Si O O O O O Si Si O O O O Si Si O O O O O O Si Si O O O O Si O Si O O O Hf Hf O Hf Hf O Hf Hf O O O O O O O O O Hf Hf Hf O O O O O O O Hf Hf Hf Hf O O O O Hf O O O Hf O O Hf O O O O O Hf O O O O O Hf O O O O Hf O Hf Hf Hf Hf O O O O O Hf O O O O O O O O Nb O Nb O O O O O O Ac O Nb Nb Nb Nb O Ac O", "tags": "11111001000011011001110101010110000100111000010100101100000111001011101122211121121121111122211112121112121211111212221211212212111211111211122111111111111111111111111111", "positions_angstrom": [[6.264, 6.877, 9.56], [7.852, 9.808, 11.842], [1.67, 4.054, 10.533], [3.785, 1.997, 11.766], [8.805, 1.773, 12.226], [4.228, 0.771, 5.964], [3.615, 0.023, 8.318], [10.417, 6.46, 10.136], [8.544, 1.323, 6.08], [1.654, 8.799, 6.584], [7.317, 7.693, 6.061], [6.32, 3.353, 6.116], [7.796, 4.949, 10.799], [7.646, 3.853, 9.582], [10.498, 6.438, 8.505], [6.452, 5.853, 10.812], [8.892, 6.099, 10.536], [3.289, 8.769, 6.415], [4.272, 9.977, 6.933], [6.617, 8.364, 9.971], [2.181, 0.234, 12.517], [9.229, 8.741, 15.74], [1.027, 1.058, 5.795], [6.204, 3.278, 9.072], [3.034, 5.487, 7.981], [5.643, 2.259, 10.136], [7.544, 6.204, 6.703], [0.688, 7.653, 10.834], [8.376, 9.32, 7.944], [5.284, 1.533, 11.5], [7.696, 2.725, 12.927], [3.107, 3.1, 7.09], [0.102, 6.146, 6.925], [7.594, 2.522, 5.531], [7.888, 10.376, 5.664], [5.709, 0.718, 16.011], [9.104, 5.886, 6.396], [1.35, 9.315, 8.125], [2.34, 1.406, 11.433], [9.604, 0.263, 10.093], [0.608, 5.164, 10.962], [2.081, 4.222, 7.625], [1.308, 1.248, 7.4], [0.946, 4.78, 6.618], [2.177, 1.953, 5.017], [1.468, 2.792, 11.521], [8.712, 1.345, 7.724], [6.659, 9.744, 10.753], [7.343, 9.203, 6.664], [6.665, 4.953, 6.123], [6.24, 2.053, 12.68], [1.139, 9.95, 5.537], [5.312, 10.416, 11.346], [3.955, 5.466, 9.289], [8.544, 0.18, 8.848], [5.803, 9.532, 7.056], [6.145, 2.661, 7.594], [0.892, 7.412, 6.275], [7.179, 6.339, 8.282], [7.861, 4.16, 12.193], [1.452, 3.626, 9.0], [1.012, 10.445, 13.595], [2.012, 0.276, 8.512], [4.918, 3.121, 5.279], [3.085, 4.953, 10.605], [10.025, 1.533, 5.435], [1.927, 0.797, 10.011], [9.126, 0.277, 11.683], [5.137, 4.463, 8.984], [3.613, 2.255, 5.79], [4.626, 6.922, 9.414], [7.122, 0.308, 9.597], [2.083, 9.617, 23.134], [9.089, 7.946, 24.265], [0.35, 5.509, 22.656], [1.919, 6.663, 18.707], [9.103, 2.629, 22.047], [5.507, 9.523, 16.996], [9.098, 4.52, 23.162], [6.81, 3.836, 19.022], [5.448, 7.29, 20.246], [7.34, 6.701, 24.392], [3.525, 9.193, 16.449], [7.396, 6.473, 20.787], [5.587, 1.553, 23.839], [2.158, 1.615, 20.115], [0.816, 3.951, 18.586], [3.635, 6.181, 20.726], [5.273, 3.267, 17.735], [2.298, 3.591, 16.215], [3.83, 0.218, 23.672], [7.331, 0.217, 23.683], [5.586, 7.954, 24.258], [0.35, 6.126, 20.661], [9.93, 5.952, 16.423], [0.952, 1.339, 14.467], [2.043, 9.599, 19.347], [3.842, 9.14, 24.975], [4.006, 1.038, 21.824], [9.09, 1.55, 23.855], [0.421, 0.222, 20.049], [10.38, 5.726, 18.735], [3.66, 0.074, 20.046], [3.85, 5.512, 22.655], [1.303, 9.053, 14.326], [2.089, 1.554, 23.837], [7.386, 3.704, 21.472], [2.078, 7.047, 22.458], [9.403, 9.323, 17.657], [3.831, 3.583, 21.52], [8.991, 9.974, 19.758], [5.938, 2.24, 20.058], [2.076, 2.598, 22.056], [5.6, 4.526, 23.152], [9.372, 1.949, 20.113], [0.329, 0.216, 23.682], [5.58, 7.046, 22.452], [3.839, 6.699, 24.395], [10.411, 0.628, 18.005], [0.335, 9.136, 24.983], [2.168, 4.451, 13.88], [7.134, 0.47, 19.591], [7.329, 9.138, 24.983], [10.064, 4.134, 14.031], [2.099, 4.524, 23.153], [0.34, 6.695, 24.401], [7.362, 1.049, 21.794], [7.355, 5.51, 22.654], [0.374, 3.586, 21.675], [7.685, 2.02, 18.018], [10.487, 6.781, 13.74], [5.588, 9.618, 23.123], [6.28, 2.565, 16.171], [0.303, 8.811, 20.936], [9.743, 2.629, 18.243], [8.724, 8.076, 20.666], [5.632, 2.637, 22.058], [2.086, 7.949, 24.263], [7.684, 5.941, 14.397], [7.449, 9.763, 17.747], [0.373, 1.065, 21.904], [9.092, 7.042, 22.457], [9.083, 9.613, 23.137], [2.042, 7.746, 20.509], [0.924, 8.374, 17.099], [6.819, 8.945, 20.372], [2.12, 6.799, 15.472], [5.624, 5.356, 19.367], [4.356, 6.172, 13.979], [10.206, 10.203, 12.699], [6.046, 8.101, 15.659], [5.206, 0.082, 18.819], [3.546, 4.838, 15.243], [6.093, 8.057, 12.766], [6.08, 7.043, 14.156], [3.836, 5.796, 16.876], [7.735, 2.958, 14.541], [3.869, 8.756, 20.875], [8.814, 4.442, 18.936], [10.048, 3.156, 16.268], [9.283, 7.564, 18.765], [3.345, 4.319, 18.866], [4.551, 7.877, 18.368], [0.932, 3.186, 14.901], [2.839, 7.64, 17.129], [0.193, 7.639, 15.343], [8.75, 4.757, 15.387], [7.503, 4.31, 16.699], [2.005, 6.866, 12.631], [4.918, 3.652, 15.07]]}, "structure_after_r2SCAN": {"cell_angstrom": [10.5, 10.5, 30.0], "elements": "Si O Si O O O O Si Si Si O Si Si O O O O O Si O O O Si Si O O Si O O Si Si O Si O O O O O Si O O Si O O O O O Si Si O O O O Si Si O O O O O O Si Si O O O O Si O Si O O O Hf Hf O Hf Hf O Hf Hf O O O O O O O O O Hf Hf Hf O O O O O O O Hf Hf Hf Hf O O O O Hf O O O Hf O O Hf O O O O O Hf O O O O O Hf O O O O Hf O Hf Hf Hf Hf O O O O O Hf O O O O O O O O Nb O Nb O O O O O O Ac O Nb Nb Nb Nb O Ac O", "tags": "11111001000011011001110101010110000100111000010100101100000111001011101122211121121121111122211112121112121211111212221211212212111211111211122111111111111111111111111111", "positions_angstrom": [[6.264, 6.888, 9.551], [7.81, 9.845, 11.842], [1.671, 4.089, 10.535], [3.751, 2.007, 11.766], [8.765, 1.81, 12.215], [4.228, 0.771, 5.964], [3.615, 0.023, 8.318], [10.396, 6.485, 10.135], [8.544, 1.323, 6.08], [1.654, 8.799, 6.584], [7.317, 7.693, 6.061], [6.32, 3.353, 6.116], [7.772, 4.951, 10.801], [7.625, 3.84, 9.597], [10.498, 6.438, 8.505], [6.437, 5.868, 10.806], [8.881, 6.076, 10.524], [3.289, 8.769, 6.415], [4.272, 9.977, 6.933], [6.624, 8.37, 9.969], [2.124, 0.256, 12.506], [9.175, 8.836, 15.729], [1.027, 1.058, 5.795], [6.188, 3.275, 9.074], [3.034, 5.487, 7.981], [5.594, 2.253, 10.114], [7.544, 6.204, 6.703], [0.605, 7.715, 10.826], [8.376, 9.32, 7.944], [5.243, 1.535, 11.486], [7.646, 2.742, 12.926], [3.107, 3.1, 7.09], [0.102, 6.146, 6.925], [7.594, 2.522, 5.531], [7.888, 10.376, 5.664], [5.619, 0.774, 16.032], [9.104, 5.886, 6.396], [1.35, 9.315, 8.125], [2.302, 1.43, 11.428], [9.584, 0.276, 10.104], [0.629, 5.216, 10.957], [2.081, 4.222, 7.625], [1.308, 1.248, 7.4], [0.946, 4.78, 6.618], [2.177, 1.953, 5.017], [1.444, 2.823, 11.517], [8.712, 1.345, 7.724], [6.634, 9.758, 10.742], [7.343, 9.203, 6.664], [6.665, 4.953, 6.123], [6.204, 2.049, 12.663], [1.139, 9.95, 5.537], [5.27, 10.421, 11.306], [3.961, 5.475, 9.282], [8.544, 0.18, 8.848], [5.803, 9.532, 7.056], [6.145, 2.661, 7.594], [0.892, 7.412, 6.275], [7.179, 6.339, 8.282], [7.804, 4.182, 12.204], [1.45, 3.643, 9.004], [0.966, 10.496, 13.604], [2.012, 0.276, 8.512], [4.918, 3.121, 5.279], [3.103, 4.956, 10.599], [10.025, 1.533, 5.435], [1.915, 0.816, 10.001], [9.089, 0.308, 11.689], [5.142, 4.475, 8.971], [3.613, 2.255, 5.79], [4.631, 6.935, 9.378], [7.111, 0.313, 9.577], [2.035, 9.65, 23.133], [9.042, 7.979, 24.263], [0.302, 5.542, 22.655], [1.864, 6.703, 18.711], [9.057, 2.665, 22.051], [5.446, 9.574, 17.006], [9.051, 4.553, 23.16], [6.762, 3.898, 19.004], [5.398, 7.33, 20.241], [7.292, 6.734, 24.391], [3.458, 9.228, 16.439], [7.353, 6.516, 20.794], [5.54, 1.587, 23.837], [2.104, 1.642, 20.125], [0.748, 4.006, 18.565], [3.582, 6.218, 20.724], [5.224, 3.324, 17.728], [2.217, 3.68, 16.207], [3.783, 0.251, 23.67], [7.284, 0.251, 23.682], [5.539, 7.987, 24.257], [0.273, 6.175, 20.655], [9.834, 6.007, 16.427], [0.908, 1.398, 14.454], [1.995, 9.624, 19.348], [3.794, 9.173, 24.973], [3.958, 1.07, 21.824], [9.042, 1.583, 23.853], [0.37, 0.263, 20.053], [10.312, 5.779, 18.72], [3.608, 0.092, 20.059], [3.802, 5.546, 22.653], [1.251, 9.117, 14.356], [2.041, 1.587, 23.835], [7.343, 3.74, 21.484], [2.031, 7.08, 22.456], [9.344, 9.365, 17.657], [3.78, 3.618, 21.523], [8.937, 10.019, 19.764], [5.899, 2.296, 20.056], [2.027, 2.63, 22.064], [5.552, 4.559, 23.15], [9.346, 1.998, 20.112], [0.281, 0.249, 23.68], [5.532, 7.079, 22.451], [3.792, 6.732, 24.394], [10.348, 0.672, 18.008], [0.288, 9.169, 24.982], [2.108, 4.517, 13.871], [7.081, 0.522, 19.58], [7.281, 9.172, 24.982], [10.005, 4.206, 14.028], [2.051, 4.557, 23.152], [0.292, 6.728, 24.4], [7.315, 1.082, 21.791], [7.307, 5.543, 22.653], [0.329, 3.623, 21.684], [7.637, 2.06, 18.017], [10.397, 6.857, 13.753], [5.541, 9.652, 23.121], [6.214, 2.614, 16.166], [0.251, 8.86, 20.95], [9.697, 2.675, 18.237], [8.672, 8.122, 20.672], [5.584, 2.669, 22.053], [2.038, 7.982, 24.262], [7.597, 5.984, 14.409], [7.381, 9.802, 17.752], [0.319, 1.104, 21.908], [9.045, 7.076, 22.455], [9.036, 9.646, 23.136], [1.986, 7.783, 20.51], [0.836, 8.408, 17.133], [6.761, 8.985, 20.364], [2.032, 6.858, 15.473], [5.578, 5.407, 19.374], [4.293, 6.251, 13.991], [10.154, 10.245, 12.722], [5.994, 8.187, 15.636], [5.137, 0.145, 18.825], [3.488, 4.9, 15.235], [6.03, 8.112, 12.739], [6.018, 7.118, 14.145], [3.779, 5.87, 16.86], [7.678, 2.983, 14.539], [3.814, 8.791, 20.895], [8.761, 4.489, 18.927], [9.995, 3.201, 16.25], [9.207, 7.608, 18.769], [3.281, 4.358, 18.881], [4.499, 7.942, 18.376], [0.876, 3.254, 14.885], [2.765, 7.691, 17.127], [0.114, 7.697, 15.346], [8.682, 4.806, 15.379], [7.453, 4.341, 16.708], [1.968, 6.984, 12.648], [4.85, 3.696, 15.056]]}, "run_times": ["melt and quench of 2 cells with the learned potential PET-MAD, 64 runs (170 atoms): 3,037 to 6,193 s each on 4 vCPUs (AMD EPYC, Intel Xeon).", "r²SCAN relaxation, 128 runs (170 atoms): 350 to 2,711 s each on 16 vCPUs (AMD EPYC, Intel Xeon).", "HSE06 single point, 4 runs (170 atoms): 1,071 to 3,193 s each on 16 vCPUs (AMD EPYC, Intel Xeon)."]}